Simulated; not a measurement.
{"material": "amorphous SiO₂/largely crystalline HfO₂ with an oxide layer of 75% Cs and 25% Mg", "family": "dipole layers between amorphous silica and largely crystalline hafnia", "design": {"dopant": "Cs", "codopant": "Mg", "share": 25}, "added_cations_1e14_per_cm2": {"Cs": 5.44, "Mg": 1.81}, "method": "Learned potentials made this structure. NEP89 quenched the two films, and PET-MAD relaxed them, and then, with every mass set to 25 u, melted the middle of the stack at 5000 K, held it at 3200 K for 4.5 ps, cooled it to 1400 K in 9 ps and then to 100 K, and relaxed it. r²SCAN at 500 eV (PAW, Γ point, dipole correction) then relaxed it for up to 12 steps, towards 0.12 eV/Å. Atoms tagged 0 stayed where the potentials put them, and those tagged 2 moved as one body. The undoped stacks' and crystalline oxides' values were calculated beforehand in the DFT code, with the same PAW files. A threshold shift is the vacuum step of a blank, which is the same stack with a layer of HfO₂, less this stack's.", "check_against_measurements": "This method missed its check: for six elements, differences between mean shifts were 0.32 V off, where 0.25 was allowed and predicting no change gives 0.44. That supports a large change's direction, and not its size. The other quantities are unchecked. No measured shift was compared for Cs.", "limits": "There is no silicon channel, gate metal or fixed charge, and the layer was put at the interface by hand. The potentials have no explicit long-range electrostatics. PET-MAD's energies favour large dipoles more than r²SCAN's do, so it probably exaggerates differences between layers. The slab's free faces can set its gap. The melt's height is fixed by an assumed volume for each oxide, which the added thickness mostly repeats.", "note": "This is one small glass. Its step scatters from glass to glass by 0.6 to 1.2 V, depending on the layer, so only the mean of many is a prediction. A state's shares are as the DFT code divides it among the atoms, and another division would give other shares.", "zero_of_the_shifts": "The blank only adds HfO₂ to HfO₂, which should shift nothing, yet its vacuum step lies 0.26 ± 0.05 V from that of the stack with no layer, for an unknown cause. So the zero of these shifts is unsure by about that much, and those from the blank were mostly more negative than the measured ones.", "threshold_shift_of_all_cells_V": {"mean": -1.752, "standard_error": 0.116, "cells": 122, "mean_from_the_stack_with_no_layer": -1.481}, "r2SCAN": {"vacuum_step_hafnia_less_silica_eV": 0.449, "slab_gap_eV": 3.38, "highest_filled_state_shares": {"Si": 0.0, "O": 0.95, "Hf": 0.05, "Cs": 0.0, "Mg": 0.0}, "lowest_empty_state_shares": {"Si": 0.14, "O": 0.57, "Hf": 0.01, "Cs": 0.27, "Mg": 0.01}, "threshold_shift_V": -2.366, "largest_force_left_eV_per_angstrom": 0.092, "dopants": {"Cs": {"effective_coordination_number": 5.49, "oxygen_bond_angstrom": 3.085, "share_of_its_oxygens_on_Si": 0.48, "share_of_its_oxygens_on_Hf": 0.59}, "Mg": {"effective_coordination_number": 3.89, "oxygen_bond_angstrom": 1.952, "share_of_its_oxygens_on_Si": 0.62, "share_of_its_oxygens_on_Hf": 0.38}}, "Si_O_Si_bridges": 45, "oxygens_on_one_Si": 6, "O_O_bonds": 0}, "structure_from_the_learned_potentials": {"cell_angstrom": [10.5, 10.5, 30.0], "elements": "Si Si O O Si O Si O O O O O Si O O O Si O O O O Si O O Si O O O O O Si O O O O O O Si O O Si O O O Si O O O O O O Si O Si O O O Si O Si Si O Si Si Si Si Si O Si O Si O O O O Hf O Hf O O Hf O O Hf Hf Hf O Hf Hf O Hf O O O O O O O O Hf Hf O O O Hf Hf O Hf O O O O O Hf O O Hf Hf O O O Hf O O O O O Hf O O O Hf Hf O O O O Hf Hf Hf O O O O Cs O Cs O Mg O O Cs Cs O Cs Cs Mg", "tags": "1110110010101001010011110011100110001110111001110010000001111010000001102221222211111211211112222121222122122211211222111121112111222122112121211111111111111", "positions_angstrom": [[10.498, 8.955, 10.476], [10.099, 5.086, 11.462], [9.768, 7.6, 9.96], [8.092, 8.083, 7.8], [0.259, 3.061, 9.113], [5.721, 9.608, 14.569], [3.524, 4.917, 7.826], [3.116, 3.634, 6.881], [0.101, 8.759, 12.086], [4.098, 6.416, 5.334], [4.178, 3.347, 11.409], [0.769, 2.7, 5.905], [0.775, 7.6, 13.006], [2.774, 8.664, 6.304], [2.64, 6.227, 7.467], [7.693, 1.217, 9.603], [5.498, 5.743, 5.966], [0.246, 4.545, 9.995], [1.29, 6.825, 5.378], [4.812, 10.078, 5.898], [1.433, 9.366, 9.826], [4.432, 4.767, 10.653], [0.453, 6.08, 12.406], [3.759, 8.579, 10.521], [6.309, 0.128, 6.092], [5.06, 5.32, 7.473], [4.875, 8.127, 12.783], [3.885, 6.004, 11.555], [3.459, 4.648, 9.388], [6.863, 2.955, 7.535], [2.055, 2.389, 6.861], [5.261, 2.024, 9.477], [2.358, 7.785, 12.675], [10.346, 6.828, 7.719], [1.585, 2.335, 8.419], [8.13, 5.674, 8.813], [3.238, 0.75, 10.635], [8.118, 0.171, 10.752], [5.262, 1.173, 12.192], [6.619, 6.899, 5.91], [9.111, 2.606, 11.277], [10.301, 2.092, 10.304], [8.585, 5.723, 11.338], [3.594, 10.123, 8.333], [2.75, 7.057, 6.073], [7.997, 3.472, 10.448], [6.008, 5.118, 10.418], [7.174, 9.578, 11.328], [6.418, 1.572, 5.333], [9.166, 7.465, 5.478], [8.521, 1.288, 11.983], [3.431, 10.082, 6.727], [10.021, 4.987, 5.968], [7.791, 7.989, 6.193], [2.642, 0.963, 6.363], [6.151, 4.342, 5.359], [6.517, 0.387, 7.677], [3.696, 7.6, 11.812], [9.501, 10.129, 10.137], [2.986, 9.853, 9.812], [4.525, 1.771, 10.929], [9.66, 3.036, 7.888], [7.613, 5.026, 10.221], [9.029, 7.041, 8.639], [10.364, 6.546, 6.108], [6.956, 3.012, 5.902], [6.589, 1.735, 8.563], [8.534, 3.008, 5.506], [9.867, 3.431, 6.313], [9.828, 3.674, 12.311], [5.228, 8.072, 14.457], [7.341, 9.453, 5.64], [6.005, 7.372, 24.661], [8.397, 9.12, 22.654], [3.197, 0.371, 24.608], [5.4, 2.267, 20.377], [5.676, 2.121, 22.85], [9.814, 0.367, 23.139], [6.004, 0.372, 24.661], [3.148, 9.122, 22.652], [10.143, 8.38, 16.476], [9.596, 1.799, 18.628], [7.172, 3.587, 20.38], [3.109, 3.914, 18.114], [0.481, 6.792, 19.162], [7.148, 9.12, 24.238], [1.868, 4.945, 19.372], [8.667, 2.087, 20.399], [4.563, 7.371, 23.134], [7.086, 8.972, 19.598], [3.096, 9.327, 20.421], [1.879, 2.491, 17.501], [3.876, 8.649, 18.674], [5.676, 5.62, 22.849], [3.147, 2.122, 22.652], [0.755, 0.368, 24.664], [3.147, 5.624, 22.652], [6.964, 1.153, 19.941], [8.445, 3.872, 24.613], [8.412, 5.288, 20.577], [1.9, 5.618, 24.239], [6.004, 3.872, 24.663], [0.425, 9.12, 22.851], [9.559, 7.24, 20.963], [7.15, 5.62, 24.24], [1.9, 2.119, 24.239], [1.518, 7.218, 17.43], [7.149, 2.12, 24.24], [0.755, 3.869, 24.667], [3.195, 3.871, 24.607], [9.578, 5.439, 18.987], [5.758, 7.429, 17.29], [8.397, 2.122, 22.655], [3.572, 7.065, 17.149], [9.981, 8.58, 18.714], [3.197, 7.371, 24.61], [9.812, 7.369, 23.14], [4.564, 3.872, 23.135], [4.23, 5.891, 18.815], [9.69, 3.75, 21.079], [4.336, 4.0, 21.01], [3.262, 5.777, 20.602], [0.425, 5.619, 22.852], [0.618, 10.322, 16.591], [6.879, 6.158, 19.765], [4.473, 7.467, 21.007], [0.424, 2.119, 22.854], [5.714, 7.593, 19.294], [1.934, 7.436, 20.45], [1.76, 10.485, 19.611], [0.756, 7.369, 24.664], [1.901, 9.118, 24.238], [9.812, 3.868, 23.14], [4.662, 2.729, 18.579], [8.446, 7.371, 24.614], [8.446, 0.37, 24.612], [4.407, 0.404, 20.915], [8.845, 9.05, 20.364], [4.564, 0.372, 23.136], [0.809, 0.943, 18.171], [5.675, 9.122, 22.848], [9.56, 0.306, 20.997], [8.397, 5.623, 22.654], [3.348, 5.07, 16.53], [0.386, 4.799, 15.534], [6.316, 6.927, 14.65], [5.027, 4.388, 14.112], [0.467, 7.858, 14.54], [7.405, 7.599, 16.118], [8.456, 9.251, 16.119], [3.841, 7.815, 15.293], [6.0, 0.172, 17.336], [8.914, 1.037, 14.836], [9.104, 6.711, 16.496], [2.615, 10.492, 14.398], [7.077, 4.511, 17.428], [5.89, 9.936, 12.637]]}, "structure_after_r2SCAN": {"cell_angstrom": [10.5, 10.5, 30.0], "elements": "Si Si O O Si O Si O O O O O Si O O O Si O O O O Si O O Si O O O O O Si O O O O O O Si O O Si O O O Si O O O O O O Si O Si O O O Si O Si Si O Si Si Si Si Si O Si O Si O O O O Hf O Hf O O Hf O O Hf Hf Hf O Hf Hf O Hf O O O O O O O O Hf Hf O O O Hf Hf O Hf O O O O O Hf O O Hf Hf O O O Hf O O O O O Hf O O O Hf Hf O O O O Hf Hf Hf O O O O Cs O Cs O Mg O O Cs Cs O Cs Cs Mg", "tags": "1110110010101001010011110011100110001110111001110010000001111010000001102221222211111211211112222121222122122211211222111121112111222122112121211111111111111", "positions_angstrom": [[10.564, 8.915, 10.511], [10.178, 5.064, 11.42], [9.767, 7.622, 9.944], [8.092, 8.083, 7.8], [0.264, 3.051, 9.106], [6.202, 9.296, 14.434], [3.524, 4.917, 7.826], [3.116, 3.634, 6.881], [0.175, 8.65, 12.114], [4.098, 6.416, 5.334], [4.231, 3.277, 11.428], [0.769, 2.7, 5.905], [0.996, 7.493, 12.935], [2.774, 8.664, 6.304], [2.64, 6.227, 7.467], [7.78, 1.226, 9.524], [5.498, 5.743, 5.966], [0.282, 4.528, 9.939], [1.29, 6.825, 5.378], [4.812, 10.078, 5.898], [1.529, 9.255, 9.878], [4.467, 4.694, 10.658], [0.663, 6.024, 12.242], [3.941, 8.554, 10.48], [6.309, 0.128, 6.092], [5.06, 5.32, 7.473], [5.139, 7.946, 12.685], [3.912, 5.944, 11.511], [3.504, 4.579, 9.374], [6.863, 2.955, 7.535], [2.055, 2.389, 6.861], [5.293, 1.988, 9.501], [2.543, 7.838, 12.58], [10.346, 6.828, 7.719], [1.585, 2.335, 8.419], [8.13, 5.674, 8.813], [3.286, 0.694, 10.651], [8.197, 0.18, 10.681], [5.348, 1.068, 12.182], [6.619, 6.899, 5.91], [9.148, 2.599, 11.291], [10.324, 2.091, 10.303], [8.667, 5.715, 11.316], [3.594, 10.123, 8.333], [2.75, 7.057, 6.073], [8.014, 3.462, 10.483], [6.042, 5.07, 10.418], [7.264, 9.538, 11.169], [6.418, 1.572, 5.333], [9.166, 7.465, 5.478], [8.527, 1.276, 11.957], [3.431, 10.082, 6.727], [10.021, 4.987, 5.968], [7.791, 7.989, 6.193], [2.642, 0.963, 6.363], [6.151, 4.342, 5.359], [6.517, 0.387, 7.677], [3.885, 7.543, 11.762], [9.642, 10.157, 10.191], [3.066, 9.791, 9.834], [4.572, 1.702, 10.961], [9.66, 3.036, 7.888], [7.652, 5.019, 10.236], [9.029, 7.041, 8.639], [10.364, 6.546, 6.108], [6.956, 3.012, 5.902], [6.589, 1.735, 8.563], [8.534, 3.008, 5.506], [9.867, 3.431, 6.313], [9.89, 3.671, 12.292], [5.776, 7.736, 14.283], [7.341, 9.453, 5.64], [6.868, 6.377, 24.55], [9.261, 8.126, 22.543], [4.061, -0.624, 24.498], [6.243, 1.33, 20.244], [6.54, 1.127, 22.739], [10.678, -0.627, 23.028], [6.868, -0.623, 24.551], [4.011, 8.128, 22.541], [10.69, 7.602, 16.543], [10.456, 1.01, 18.588], [7.998, 2.622, 20.359], [3.994, 3.044, 17.928], [1.342, 5.834, 19.07], [8.012, 8.126, 24.128], [2.716, 3.962, 19.235], [9.479, 1.116, 20.343], [5.426, 6.377, 23.024], [7.84, 7.917, 19.58], [3.962, 8.354, 20.319], [2.796, 1.533, 17.362], [4.702, 7.647, 18.553], [6.54, 4.626, 22.738], [4.011, 1.128, 22.541], [1.619, -0.627, 24.554], [4.011, 4.63, 22.542], [7.801, 0.21, 19.751], [9.309, 2.878, 24.502], [9.273, 4.319, 20.462], [2.764, 4.624, 24.129], [6.868, 2.878, 24.552], [1.289, 8.125, 22.741], [10.388, 6.244, 20.866], [8.013, 4.626, 24.129], [2.764, 1.124, 24.128], [2.276, 6.291, 17.304], [8.013, 1.126, 24.129], [1.618, 2.875, 24.556], [4.059, 2.876, 24.497], [10.446, 4.485, 18.853], [6.501, 6.384, 17.081], [9.26, 1.128, 22.544], [4.354, 6.212, 17.004], [10.723, 7.573, 18.657], [4.06, 6.377, 24.5], [10.676, 6.374, 23.029], [5.427, 2.878, 23.024], [5.006, 4.921, 18.662], [10.532, 2.794, 20.966], [5.186, 3.03, 20.896], [4.091, 4.785, 20.496], [1.288, 4.624, 22.742], [1.244, 9.489, 16.66], [7.776, 5.07, 19.439], [5.366, 6.427, 20.869], [1.288, 1.125, 22.744], [6.555, 6.491, 19.12], [2.787, 6.456, 20.366], [2.623, 9.508, 19.512], [1.62, 6.374, 24.553], [2.765, 8.123, 24.128], [10.676, 2.874, 23.03], [5.536, 1.855, 18.437], [9.31, 6.377, 24.503], [9.31, -0.625, 24.501], [5.261, -0.576, 20.782], [9.605, 8.054, 20.317], [5.428, -0.622, 23.026], [1.642, 0.114, 18.178], [6.539, 8.127, 22.738], [10.379, -0.686, 20.869], [9.26, 4.628, 22.544], [4.158, 4.219, 16.317], [1.279, 4.206, 15.222], [6.949, 6.667, 14.252], [5.961, 3.941, 13.936], [0.8, 7.602, 14.485], [8.037, 6.741, 15.887], [8.981, 8.423, 16.27], [4.536, 7.276, 15.248], [6.593, -0.783, 17.355], [9.478, -0.099, 14.531], [9.77, 5.868, 16.19], [3.195, 10.137, 14.748], [8.263, 3.365, 17.24], [6.052, 9.82, 12.56]]}, "run_times": ["melt and quench of 2 cells with the learned potential PET-MAD, 64 runs (157 atoms): 2,923 to 5,324 s each on 4 vCPUs (AMD EPYC, Intel Xeon).", "r²SCAN relaxation, 126 runs (157 atoms): 111 to 1,093 s each on 16 vCPUs (AMD EPYC, Intel Xeon).", "HSE06 single point, 4 runs (157 atoms): 379 to 848 s each on 16 vCPUs (AMD EPYC, Intel Xeon)."]}